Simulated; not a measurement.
{"formula": "SrZn2Ge2", "space_group": "I4/mmm", "property": "plasma frequency and Fermi velocity", "method": {"name": "r²SCAN", "program": "The DFT code and BoltzTraP2 26.3.1", "known_error": "In our tests on 28 metals, its plasma frequencies missed the measured ones by 13% in the median and were mostly too high, most of all in the magnets Fe and FeSn, at 1.7 and 2.6 times the measured."}, "notes": ["BoltzTraP2 interpolated the bands from 1224 irreducible k-points. The sums over the Fermi surface are at 300 K, without spin–orbit coupling. The plasma frequency is Drude's, unscreened. All electrons are taken to have one mean free path λ, which isn't calculated. Correlations that make electrons heavier are left out."], "caution": "Some of these results are doubtful; see the notes after them.", "values": {"plasma_frequency_eV": 3.5, "rms_fermi_velocity_1e5_m_per_s": 7.55, "resistivity_times_mean_free_path_1e-16_ohm_m2": 32.5, "lowest_plasma_frequency_eV": 2.87, "highest_plasma_frequency_eV": 3.77, "resistivity_times_mean_free_path_along_best_axis_1e-16_ohm_m2": 29.5, "resistivity_times_mean_free_path_along_worst_axis_1e-16_ohm_m2": 41.0}, "structure": {"cell": {"a": 4.393, "c": 10.499}, "sites": [["Sr", "2a", 0, 0, 0], ["Zn", "4d", 0, 0.5, 0.25], ["Ge", "4e", 0, 0, 0.3795]], "relaxed_in": "r²SCAN", "starting_structure": "a calculated one from the Materials Project"}, "ground_state": {"method": "r²SCAN", "program": "dft", "energy_above_hull_meV_per_atom": 0, "magnetic_order": "none"}, "notes_on_the_results": {"notes": ["The plasma frequency is 3.77 eV in the ab plane and 2.87 along c, with a root mean square of 3.50.", "The resistivity times λ is 29.5 × 10⁻¹⁶ Ω m² in the ab plane and 41.0 along c, with a harmonic mean of 32.5.", "A check of the slopes at some points suggests that the interpolation makes the plasma frequency about 5% too low."]}, "run_times": {"this_property": ["r²SCAN single point with band energies, 5 runs (5 atoms, 512 k-points): from 7 s (bands at 89 k-points) to 21 s (bands at 320 k-points) on 4 vCPUs (AMD EPYC), summing to 63 s.", "r²SCAN single point with band energies, 2 runs (5 atoms, 512 k-points): 5 s (bands at 444 k-points) and 11 s (bands at 1,224 k-points) on 16 vCPUs (AMD EPYC).", "BoltzTraP2, band interpolation and Boltzmann transport, 4 runs (5 atoms, 4 bands): from 8 s (89 irreducible k-points) to 14 s (1,224 irreducible k-points) on 4 vCPUs (Intel Xeon), summing to 41 s.", "Together these used 11 vCPU-minutes."]}}